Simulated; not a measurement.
{"formula": "InNbO4", "space_group": "Cmmm", "property": "band gap under pressure", "method": {"name": "r²SCAN, from cells of slightly less and more volume with the shape and atoms relaxed, at 0 K", "program": "dft", "known_error": "In our tests of r²SCAN on nine mostly stiff crystals without moments, the gap's dE/d ln V was on average 1.0 eV from the measured one and its dE/dP 7 meV per GPa, though a soft crystal's error per GPa can be many times that."}, "notes": ["The remaining notes are on the crystal's structure and ground state.", "The gap in r²SCAN is typically 20 to 30% too narrow, by our tests."], "caution": "The crystal's structure or ground state is in some doubt; see the notes after the results.", "values": {"gap_slope_with_pressure_meV_per_GPa": 13.8, "gap_slope_with_log_volume_eV": -2.54, "least_direct_gap_slope_with_log_volume_eV": -2.54, "hydrostatic_bulk_modulus_GPa": 184}, "measured": ["Measured on InNbO4 (P2/c): bulk modulus 179 GPa (powder, synchrotron X-ray diffraction under pressure)."], "structure": {"cell": {"a": 6.753, "b": 6.974, "c": 3.148}, "sites": [["In", "2a", 0, 0, 0], ["Nb", "2c", 0.5, 0, 0.5], ["O", "4h", 0.2106, 0, 0.5], ["O", "4i", 0, 0.3182, 0]], "relaxed_in": "r²SCAN", "starting_structure": "a calculated one from the Alexandria database"}, "ground_state": {"method": "r²SCAN", "program": "dft", "energy_above_hull_meV_per_atom": 55, "band_gap_eV": 2.53, "magnetic_order": "none"}, "notes_on_the_results": {"notes": ["With 2% less and more volume (steps of 0.02 in ln V), and the shape and atoms relaxed, the pressure changes by +3.91 and −3.44 GPa, which is a bulk modulus of 184 GPa. Each 1% of volume changes a by 0.28%, b by 0.56% and c by 0.15%.", "The r²SCAN gap changes by +54 meV when squeezed and by −48 meV when stretched, so dE/d ln V is −2.54 eV and dE/dP is 13.8 meV per GPa.", "The gap stays direct, so the least direct gap has nearly the same slope.", "The remaining notes are on the crystal's structure and ground state.", "The crystal lies 55 meV per atom above another structure of this formula, a measured one (COD 1524100) in space group P2/c."]}, "run_times": {"this_property": ["r²SCAN relaxation in a fixed cell, 6 runs (6 atoms, 512 k-points): from 11 s (2 steps) to 17 s (3 steps) on 4 vCPUs (AMD EPYC), summing to 84 s.", "r²SCAN single point with band energies, 3 runs (6 atoms, 128 k-points, bands at 68 k-points): 6 to 8 s each on 4 vCPUs (AMD EPYC), summing to 20 s.", "Together these used 6.9 vCPU-minutes."]}}